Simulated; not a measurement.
{"material": "Fm-3m LuS(100) on Pm-3m Ba₃SnO(100)", "family": "joints between two conductors", "design": {"substrate": "Ba3SnO", "film": "LuS", "fit": 1}, "method": "One abrupt interface between two stoichiometric slabs in vacuum, at 0 K, with the film strained to the substrate. Indices are on the axes of each space group's standard setting. Each crystal was relaxed beforehand in r²SCAN+rVV10 in VASP. The learned potential PET-MAD ranked its faces and endings, and with D3 chose the arrangement, and but for magnetic metals and some other magnets set the film's thinning and inner displacements and each slab's far face, which DFT holds as they are. r²SCAN+rVV10 in our DFT code (PAW, 480 eV, dipole correction) relaxed up to 6 Å on each side of the interface, and the same atoms of each slab alone, for up to three pairs of endings. The values are those of the pair with the highest work of separation less the cost of its two cuts, which is the potential's less what the bare slabs gain in DFT.", "check_against_measurements": {"summary": "The works were compared with published values for 30 pairs. The 6 pairs of solid elements, whose values rest on estimated surface energies, were 0.27 J/m² off (root mean square), but the 24 of a metal on a carbide, nitride or boride, mostly measured as liquid drops and then raised by 28% (the median by which the solid metals' calculated surface energies exceed their liquids' measured surface tensions), were 1.3 J/m² too high on average, and their differences hardly beat predicting none (1.15 against 1.26 J/m²). The work functions of 41 faces, nearly all of elements, were 0.31 eV off, and 0.11 eV too low on average. Works between other compounds, and the distance, are unchecked. About a fifth of the library was added after this comparison: most of its magnets, ordered alloys and semimetals, every crystal of over 24 atoms, and those with Pr, Nd or a noble gas.", "properties": {"work of separation": {"bar": "missed, with an error in a change of 1.18 J/m², against a bar of 0.45 and 1.44 for predicting no change", "least_change_taken_as_resolved": "1.45 J/m²"}, "contact potential": {"bar": "missed, with an error in a change of 0.41 eV, against a bar of 0.30 and 0.82 for predicting no change", "least_change_taken_as_resolved": "0.45 eV"}}}, "known_limit": "Where our DFT code holds a lanthanide's 4f shell in the core, it uses pslibrary's PAW files with an added f projector. That projector was set by agreement with VASP, so a repeat in VASP isn't wholly independent.", "warnings": ["The 4f electrons of Lu are held in the core, as for a trivalent atom, by pslibrary's PAW files with an added f projector that was set by agreement with VASP.", "Nothing tests how far the two crystals would react in time, or whether this interface could be grown. Other faces, endings or oxygen contents can give very different values."], "caution": "Some of these results are doubtful; see the notes after them.", "substrate": {"formula": "Ba3SnO", "space_group": "Pm-3m", "lattice_lengths_A": [5.438, 5.438, 5.438], "face": "(100)", "cells_in_the_ending": 1, "outer_planes_before_relaxing": "Ba₂O, BaSn at 2.7 Å", "on_the_relaxed_bare_face": "each element's outermost atom lies at a depth of 0.0 Å for Ba, 0.2 Å for O and 2.6 Å for Sn", "bare_work_function_eV": 2.62}, "film": {"formula": "LuS", "space_group": "Fm-3m", "lattice_lengths_A": [5.339, 5.339, 5.339], "face": "(100)", "cells_in_the_ending": 1, "outer_planes_before_relaxing": "LuS, LuS at 2.7 Å", "on_the_relaxed_bare_face": "each element's outermost atom lies at a depth of 0.0 Å for S and 0.4 Å for Lu", "note": "The lattice lengths are the unstrained crystal's, and the bare levels the strained film's.", "bare_work_function_eV": 2.39}, "fit": "2 cells of LuS(100) on 1 of Ba₃SnO(100), with [010] along [010], in 29.6 Å² and 35 atoms; the film is strained by +1.8% and +1.8% in the plane and −0.2% along its normal", "values": {"work_of_separation_J_per_m2": 1.53, "shortest_distance_across_A": 2.09, "contact_potential_eV": -0.23}, "standard_errors": {}, "definitions": {"work_of_separation_J_per_m2": "The energy to part the interface into two relaxed slabs, with the film still strained.", "shortest_distance_across_A": "The shortest distance between an atom of the substrate and one of the film.", "contact_potential_eV": "The film's work function less the substrate's, on the bare faces that join."}, "search": ["the learned potential PET-MAD, with D3's dispersion, relaxed 32 placings of 2 pairs of endings, and has a work of separation of 1.34 J/m² for this one", "Ba₃SnO ends, before relaxing and in one cell of its face, in Ba₂O, BaSn at 2.7 Å", "LuS ends, before relaxing and in one cell of its face, in LuS, LuS at 2.7 Å"], "other_endings": ["in the same DFT with Ba₃SnO ending in BaSn, Ba₂O at 2.7 Å, which ranks 0.53 J/m² behind: contact potential −0.61 eV and work of separation 1.00 J/m², with a bare work function of 3.00 eV for Ba₃SnO and S–Ba nearest across (its joined cell's furthest atom, of Lu, moved 0.26 Å)"], "bonding": "shortest distance across 2.09 Å (Lu–O, the film's atom first); contacts within 1.17 times their covalent radii and 0.7 Å of both atoms' shortest: Lu–O 3.4 per nm² at 2.09 Å, S–Ba 6.8 per nm² at 3.04 Å", "structure": {"cell_A": [[5.438, 0.0, 0.0], [0.0, 5.438, 0.0], [0.0, 0.0, 40.96]], "symbols": "Ba Sn Ba Ba O Ba Sn Ba Ba O Ba Sn Ba Ba O Lu S Lu S Lu S Lu S Lu S Lu S Lu S Lu S Lu S Lu S", "substrate_atoms": 15, "positions_from_the_learned_potential_A": [[2.71, 2.72, 6.72], [5.43, 0.01, 7.19], [5.44, 2.73, 9.61], [2.71, 0.01, 9.61], [2.7, 2.73, 9.46], [2.72, 2.72, 12.32], [0.0, 0.0, 12.32], [0.0, 2.72, 15.04], [2.72, 0.0, 15.04], [2.72, 2.72, 15.04], [2.72, 2.72, 17.63], [0.0, 5.43, 17.8], [0.0, 2.71, 20.41], [2.72, 5.43, 20.41], [2.72, 2.71, 20.97], [2.73, 2.71, 33.95], [2.73, 5.43, 34.24], [2.72, 5.43, 31.45], [2.72, 2.71, 31.39], [2.72, 2.71, 28.76], [2.72, 5.42, 28.76], [2.73, 5.43, 26.11], [2.72, 2.71, 26.02], [2.73, 2.71, 23.11], [2.72, 5.43, 23.44], [0.01, 5.42, 33.95], [0.01, 2.71, 34.24], [0.01, 2.71, 31.45], [0.0, 5.43, 31.39], [0.0, 5.42, 28.76], [0.0, 2.71, 28.76], [0.01, 2.71, 26.11], [0.01, 5.43, 26.12], [0.0, 5.43, 23.49], [0.0, 2.71, 23.44]], "relaxed_positions_A": [[2.71, 2.72, 6.72], [5.43, 0.01, 7.19], [5.44, 2.73, 9.61], [2.71, 0.01, 9.61], [2.7, 2.73, 9.46], [2.72, 2.72, 12.32], [0.0, 0.0, 12.32], [0.0, 2.72, 15.04], [2.72, 0.0, 15.04], [2.72, 2.72, 15.04], [2.72, 2.72, 17.63], [0.0, 5.43, 17.75], [0.0, 2.71, 20.47], [2.72, 5.43, 20.47], [2.72, 2.71, 21.09], [2.72, 2.71, 33.99], [2.72, 5.43, 34.29], [2.72, 5.43, 31.5], [2.72, 2.72, 31.44], [2.72, 2.71, 28.81], [2.72, 5.43, 28.81], [2.72, 5.43, 26.15], [2.72, 2.71, 26.09], [2.72, 2.71, 23.17], [2.72, 5.43, 23.5], [0.0, 5.43, 33.99], [0.0, 2.72, 34.29], [0.0, 2.72, 31.5], [0.0, 5.44, 31.44], [0.0, 5.43, 28.81], [0.0, 2.71, 28.81], [0.0, 2.71, 26.15], [0.0, 5.43, 26.17], [0.0, 5.43, 23.58], [0.0, 2.71, 23.5]], "largest_force_eV_per_A": 0.01}, "notes_on_the_results": {"warnings": ["Ba₃SnO has few states at its Fermi level, which its faces, strain or doping can therefore move, and it's calculated without spin–orbit coupling."]}, "run_times": ["structure search with the learned potential PET-MAD and D3 (35 atoms): 129 s on 16 vCPUs (AMD EPYC).", "r²SCAN+rVV10 relaxation of a slab in our DFT code, 5 runs (15 to 35 atoms): 71 to 200 s each on 16 vCPUs (AMD EPYC, Intel Xeon).", "r²SCAN+rVV10 single point of a slab in our DFT code, 5 runs (15 to 35 atoms): 42 to 687 s each on 16 vCPUs (AMD EPYC, Intel Xeon)."]}